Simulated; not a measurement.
{"material": "ZrGe on InAlP₂(001)", "family": "metallic compounds on III–V and II–VI semiconductors", "design": {"semiconductor": "InAlP2", "face": "(001)", "contact": "ZrGe"}, "name": "ZrGe on InAlP₂(001)", "semiconductor": "InAlP2", "semiconductor_face": "(001)", "contact": "ZrGe", "contact_structure": "FeB type", "contact_space_group": "Pnma", "spin": "none, so any magnetic order is left out", "terminating_element": null, "segregated_element": null, "method": "Periodic cells of alternating semiconductor and contact, each with two interfaces and its own orientation of the contact, which takes the strain. The learned potential PET-MAD chose each cell's endings and arrangement. Our DFT code then relaxed all but the semiconductor's middle in r²SCAN (PAW, 480 eV). A barrier joins r²SCAN's Fermi level to the bulk's HSE06 band edges through the electrostatic potential in that middle, with spin–orbit coupling in the valence edge. It and the interface energy are means of the cell's two interfaces. The interface energy is against the bulk semiconductor and the strained contact, whose strain energy is the learned potential's, at the chemical potentials given, which are in the middle of any range that is left free, and against the pure element for any added atoms. That with no reservoir has each cell at the potentials that favour it least, of those that the two crystals allow with the difference between the two mixed elements held as given. A relaxation has settled once its forces are under 0.12 eV/Å and the next step promises under 0.03 eV, or once they are under 0.35 eV/Å and two steps have gained under 0.03 eV.", "check_against_measurements": {"summary": "This method failed its comparison with measurements on such contacts. Against 47 published barriers of cleanly laid contacts on III–V crystals, nearly all pure metals and two on an antimony-covered face, it was 0.30 eV off (root mean square), and 0.19 eV too low on average. The difference between two contacts on one crystal was 0.22 eV off, which is worse than the 0.17 eV of predicting none, though the difference between two semiconductors under one metal did beat that. These compounds, the ordered alloys and interface energies are unchecked. So these values are this method's, and aren't known to be a real contact's.", "properties": {}}, "notes": ["every interface is clean and at 0 K; the search lets the outer 3 to 4 Å of each crystal mix, which for a reactive metal can take up most or all of the contact, as that may be only 11 Å thick", "the search is short and can miss the lowest arrangement, and the barriers have no image lowering or band bending", "the k-mesh is shifted to leave out the zone's centre, so states at a band's very edge aren't sampled; a negative barrier means that the Fermi level lies in the band, and its size is rough", "VASP supplied the band edges' small steps from the k-mesh to the true extrema, and the spin–orbit shift", "the two mixed elements' chemical potentials differ as the energies of formation of InP and AlP do, or as nearly as the contact allows", "InAlP₂ is an ordered crystal, which stands for the alloy with equal parts"], "caution": "Some of these results are doubtful; see the notes after them.", "electron_barrier_eV": 1.09, "hole_barrier_eV": 1.14, "hse06_band_gap_eV": 2.23, "interface_energy_J_per_m2": 0.36, "interface_energy_with_no_reservoir_J_per_m2": 1.36, "values_are": "means over the cells", "cells_without_a_result": 0, "barrier_standard_error_eV": 0.31, "barrier_standard_error_is": "from the difference between a cell's two interfaces", "chemical_potentials_against_the_elements_eV": {"In": -0.36, "Al": -1.1, "P": -0.36, "Zr": -0.88, "Ge": -0.88}, "cells": [{"contact_face": "(100)", "contact_strains_percent": [4.9, -3.3], "area_angstrom2": 64.4, "formula": "Al16Ge18In16P37Zr25", "electron_barrier_eV": 1.09, "hole_barrier_eV": 1.14, "interface_energy_J_per_m2": 0.36, "rough_electron_barriers_at_the_semiconductors_upper_and_lower_faces_from_the_field_in_its_middle_eV": [0.78, 1.41], "k_mesh": [6, 2, 1], "largest_force_eV_per_angstrom": 0.045, "relaxation_settled": true, "thickest_mixed_layer_angstrom": 1.6, "contact_atoms": 43, "contact_atoms_over_3.6_angstrom_from_the_semiconductors": 27, "structure_from_the_learned_potential": {"lattice_angstrom": [[4.012, 4.012, 0.0], [-8.024, 8.024, 0.0], [-1.078, 4.792, 37.845]], "species": ["Ge", "Ge", "Ge", "Ge", "Ge", "Ge", "Zr", "Zr", "Zr", "Zr", "Zr", "Zr", "P", "P", "P", "P", "P", "Zr", "In", "In", "In", "In", "P", "P", "P", "P", "Al", "Al", "Al", "Al", "P", "P", "P", "P", "In", "In", "In", "In", "P", "P", "P", "P", "Al", "Al", "Al", "Al", "P", "P", "P", "P", "In", "In", "In", "In", "P", "P", "P", "P", "Al", "Al", "Al", "Al", "P", "P", "P", "P", "In", "In", "In", "In", "P", "P", "P", "P", "Al", "Al", "Al", "Al", "P", "P", "P", "P", "Zr", "Zr", "Zr", "Zr", "Zr", "Zr", "Ge", "Ge", "Ge", "Ge", "Ge", "Ge", "Zr", "Zr", "Zr", "Zr", "Zr", "Zr", "Ge", "Ge", "Ge", "Ge", "Ge", "Ge", "Zr", "Zr", "Zr", "Zr", "Zr", "Zr"], "cartesian_positions_angstrom": [[-4.345, 4.534, -15.992], [-1.702, 1.839, -15.963], [-7.028, 7.279, -15.96], [-2.909, 8.76, -15.196], [-0.221, 5.975, -15.13], [2.438, 3.304, -15.096], [-4.743, 6.813, -14.475], [-2.111, 4.058, -14.416], [0.509, 1.441, -14.324], [-1.475, 7.566, -13.255], [1.247, 4.725, -13.097], [-4.056, 10.189, -13.026], [-3.328, 5.419, -12.67], [-6.022, 8.214, -12.642], [-0.864, 2.808, -12.486], [2.481, 3.424, -11.223], [-2.532, 8.894, -11.228], [-4.32, 7.06, -11.116], [-0.913, 5.936, -10.856], [-1.649, 1.698, -10.072], [-5.976, 9.443, -9.721], [-6.249, 6.419, -9.105], [-3.79, 6.09, -8.485], [0.142, 5.991, -8.522], [0.036, 1.971, -8.237], [-4.255, 10.017, -7.884], [-3.944, 4.042, -7.206], [-0.02, 4.061, -7.09], [-3.924, 7.909, -6.906], [-0.092, 0.061, -6.812], [-1.875, 8.008, -5.72], [-6.007, 8.002, -5.664], [1.887, 4.038, -5.642], [-2.011, 4.021, -5.766], [-2.006, 6.018, -4.14], [-2.006, 10.03, -4.14], [2.006, 2.006, -4.14], [2.006, 6.018, -4.14], [0.0, 6.018, -2.588], [-4.012, 6.018, -2.588], [-4.012, 10.03, -2.588], [0.0, 2.006, -2.588], [0.0, 8.024, -1.294], [-4.012, 8.024, -1.294], [0.0, 0.0, -1.294], [0.0, 4.012, -1.294], [-2.006, 8.024, 0.0], [-6.018, 8.024, 0.0], [2.006, 4.012, 0.0], [-2.006, 4.012, 0.0], [-2.006, 6.018, 1.552], [-2.006, 10.03, 1.552], [2.006, 2.006, 1.552], [2.006, 6.018, 1.552], [0.0, 6.018, 3.104], [-4.012, 6.018, 3.104], [-4.012, 10.03, 3.104], [0.0, 2.006, 3.104], [0.0, 8.024, 4.398], [-4.012, 8.024, 4.398], [0.0, 0.0, 4.398], [0.0, 4.012, 4.398], [-2.008, 7.977, 5.713], [-6.021, 8.034, 5.707], [2.016, 4.032, 5.695], [-2.01, 3.998, 5.684], [-2.029, 10.01, 7.21], [1.974, 2.039, 7.242], [-1.963, 2.026, 7.266], [-2.005, 5.954, 7.276], [-4.029, 10.048, 8.784], [-4.058, 5.955, 8.801], [0.036, 5.912, 8.81], [0.028, 2.158, 8.866], [-7.934, 8.098, 10.003], [-4.11, 8.007, 10.016], [-0.253, 7.916, 10.03], [0.153, 4.117, 10.456], [-2.171, 7.664, 11.386], [-6.081, 8.221, 11.408], [2.662, 4.34, 11.835], [-3.218, 3.441, 12.058], [-1.5, 5.348, 12.73], [1.116, 2.452, 12.752], [-4.129, 7.95, 12.99], [-3.514, 11.296, 13.647], [-0.836, 8.618, 13.777], [1.853, 5.902, 13.807], [-0.054, 4.042, 14.657], [-5.366, 9.494, 14.768], [-2.678, 6.664, 14.805], [-5.367, 6.808, 15.365], [0.053, 1.386, 15.368], [-2.64, 4.116, 15.414], [2.121, 3.578, 16.346], [-0.499, 6.222, 16.346], [-3.203, 8.904, 16.339], [-6.543, 8.237, 17.402], [-1.18, 2.88, 17.369], [-3.886, 5.566, 17.385], [-4.637, 10.154, 18.318], [0.706, 4.794, 18.335], [-1.957, 7.457, 18.32], [3.297, 4.71, 19.011], [0.62, 7.382, 18.997], [-2.06, 10.037, 19.014], [1.176, 2.599, 19.924], [-1.508, 5.25, 19.92], [-4.171, 7.919, 19.9], [-3.488, 11.282, 20.98], [1.841, 5.951, 20.979], [-0.836, 8.577, 21.0]]}, "structure_relaxed_in_r2scan": {"lattice_angstrom": [[4.012, 4.012, 0.0], [-8.024, 8.024, 0.0], [-1.026, 4.833, 37.776]], "species": ["Ge", "Ge", "Ge", "Ge", "Ge", "Ge", "Zr", "Zr", "Zr", "Zr", "Zr", "Zr", "P", "P", "P", "P", "P", "Zr", "In", "In", "In", "In", "P", "P", "P", "P", "Al", "Al", "Al", "Al", "P", "P", "P", "P", "In", "In", "In", "In", "P", "P", "P", "P", "Al", "Al", "Al", "Al", "P", "P", "P", "P", "In", "In", "In", "In", "P", "P", "P", "P", "Al", "Al", "Al", "Al", "P", "P", "P", "P", "In", "In", "In", "In", "P", "P", "P", "P", "Al", "Al", "Al", "Al", "P", "P", "P", "P", "Zr", "Zr", "Zr", "Zr", "Zr", "Zr", "Ge", "Ge", "Ge", "Ge", "Ge", "Ge", "Zr", "Zr", "Zr", "Zr", "Zr", "Zr", "Ge", "Ge", "Ge", "Ge", "Ge", "Ge", "Zr", "Zr", "Zr", "Zr", "Zr", "Zr"], "cartesian_positions_angstrom": [[-4.396, 4.496, -15.981], [-1.763, 1.775, -15.924], [-7.073, 7.237, -15.941], [-2.899, 8.75, -15.2], [-0.228, 5.963, -15.103], [2.441, 3.284, -15.073], [-4.734, 6.804, -14.502], [-2.127, 4.056, -14.416], [0.507, 1.434, -14.326], [-1.457, 7.595, -13.248], [1.221, 4.678, -13.079], [-4.036, 10.209, -13.028], [-3.296, 5.472, -12.695], [-5.986, 8.209, -12.685], [-0.843, 2.819, -12.482], [2.533, 3.43, -11.206], [-2.491, 8.908, -11.24], [-4.31, 7.082, -11.141], [-0.906, 5.968, -10.847], [-1.648, 1.719, -10.068], [-6.008, 9.442, -9.728], [-6.248, 6.456, -9.118], [-3.788, 6.084, -8.471], [0.15, 5.998, -8.522], [0.03, 1.977, -8.219], [-4.26, 10.003, -7.9], [-3.948, 4.046, -7.191], [-0.015, 4.067, -7.075], [-3.928, 7.904, -6.908], [-0.092, 0.048, -6.825], [-1.885, 8.008, -5.712], [-6.01, 8.004, -5.659], [1.9, 4.036, -5.637], [-2.013, 4.023, -5.752], [-2.006, 6.018, -4.14], [-2.006, 10.03, -4.14], [2.006, 2.006, -4.14], [2.006, 6.018, -4.14], [0.0, 6.018, -2.588], [-4.012, 6.018, -2.588], [-4.012, 10.03, -2.588], [0.0, 2.006, -2.588], [0.0, 8.024, -1.294], [-4.012, 8.024, -1.294], [0.0, 0.0, -1.294], [0.0, 4.012, -1.294], [-2.006, 8.024, 0.0], [-6.018, 8.024, 0.0], [2.006, 4.012, 0.0], [-2.006, 4.012, 0.0], [-2.006, 6.018, 1.552], [-2.006, 10.03, 1.552], [2.006, 2.006, 1.552], [2.006, 6.018, 1.552], [0.0, 6.018, 3.104], [-4.012, 6.018, 3.104], [-4.012, 10.03, 3.104], [0.0, 2.006, 3.104], [0.0, 8.024, 4.398], [-4.012, 8.024, 4.398], [0.0, 0.0, 4.398], [0.0, 4.012, 4.398], [-2.013, 7.996, 5.715], [-6.022, 8.028, 5.711], [2.008, 4.022, 5.696], [-2.013, 3.997, 5.685], [-2.037, 10.016, 7.238], [1.966, 2.028, 7.247], [-2.008, 2.013, 7.251], [-2.035, 5.967, 7.256], [-4.047, 10.049, 8.811], [-4.058, 5.953, 8.827], [-0.014, 5.926, 8.8], [-0.015, 2.1, 8.844], [-7.967, 8.08, 10.056], [-4.092, 8.005, 10.045], [-0.237, 7.916, 10.065], [0.006, 4.058, 10.351], [-2.138, 7.744, 11.437], [-6.085, 8.207, 11.42], [2.749, 4.338, 11.965], [-3.157, 3.453, 12.07], [-1.488, 5.34, 12.733], [1.112, 2.477, 12.709], [-4.134, 7.928, 12.984], [-3.484, 11.267, 13.715], [-0.797, 8.639, 13.816], [1.859, 5.928, 13.864], [-0.032, 4.03, 14.653], [-5.377, 9.474, 14.774], [-2.677, 6.671, 14.83], [-5.289, 6.844, 15.388], [0.094, 1.422, 15.369], [-2.559, 4.176, 15.41], [2.163, 3.605, 16.331], [-0.436, 6.258, 16.307], [-3.164, 8.939, 16.326], [-6.498, 8.272, 17.415], [-1.13, 2.921, 17.391], [-3.83, 5.606, 17.393], [-4.586, 10.188, 18.318], [0.761, 4.848, 18.325], [-1.896, 7.502, 18.308], [3.298, 4.702, 18.97], [0.634, 7.385, 18.957], [-2.042, 10.037, 18.985], [1.174, 2.596, 19.853], [-1.498, 5.252, 19.856], [-4.16, 7.913, 19.845], [-3.473, 11.292, 20.948], [1.868, 5.971, 20.945], [-0.812, 8.581, 20.977]]}}], "notes_on_the_results": {"notes": ["in cell 1 the two interfaces together are rich in the semiconductor's anions, as the search could choose among a face's endings and add atoms; a real contact with fewer to draw on could have another barrier", "in its cell the two crystals have mixed, so the interface isn't abrupt: the barrier there is that of the mixed layer found, and not of the contact's own crystal and face, and the interface energy includes the heat of that reaction, as far as this thin cell and short search let it go", "the search could add or remove atoms at the chemical potentials given, as if from a reservoir, and the interface energy includes what that gained; had the two crystals been their only source, with pure elements left over or the alloy's proportions shifted, the same cells would give 1.36 J/m², or less if those elements reacted in turn", "along (001) this ordered alloy is a stack of pure planes, and the search tried only three of each face's four endings, so which parent compound's layer meets the contact, and a surplus of up to a plane, may come from that limit or from only a slight preference"]}, "run_times": ["structure search with the learned potential PET-MAD (112 atoms): 609 s on 16 vCPUs (AMD EPYC).", "r²SCAN relaxation in our DFT code (112 atoms): 90 s on 16 vCPUs (AMD EPYC).", "r²SCAN single point in our DFT code (112 atoms): 174 s on 16 vCPUs (AMD EPYC)."]}